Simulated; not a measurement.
{"formula": "SrHg2O2Cl2", "space_group": "P2_1/c", "property": "point defect", "of": {"defect": "Sr vacancy"}, "method": {"name": "HSE06 supercell at one k-point, with the atoms held where r²SCAN left them after a search in PBEsol, and corrected for its size", "program": "VASP 6.6.1, with our DFT code for the band gap and the permittivities, and pydefect 0.10.1 for the correction", "known_error": "This sort of defect wasn't checked systematically, but donors' levels deeper than 0.1 eV were 0.3 eV from measured ones on average, and anion vacancies' 0.5 eV; it binds localised holes less deeply than our study in r²SCAN, by up to 2 eV in the widest gaps."}, "notes": ["Charges from +4 to −2 were calculated, in a supercell of 56 atoms whose images lie 10.9 Å apart. There, at one mean-value k-point, away from Γ, VASP relaxed 68 defect structures with PBEsol, and then, with r²SCAN, the best at each charge that the defect held. A relaxation stops, often at its first step in the second functional, once it is predicted to gain under 4 meV more in the first or 8 meV in the second, and that gain is counted. One that runs out of steps may have up to 50 meV left. The size correction (after Kumagai and Oba) uses a static permittivity of 9.7 to 10.9 by axis.", "At a charge of 0 or above, the vacancy's holes can bond the anions around it in many ways. So further starting structures brought those anions together, or moved one towards the empty site. The most promising new structures, if any, were also relaxed in r²SCAN, and count where it finds them clearly lower. A still lower one isn't ruled out.", "Only the nearest neighbours are listed, so longer bonds may be left out.", "The remaining notes are on the crystal's structure and ground state.", "The gap in r²SCAN is typically 20 to 30% too narrow, by our tests."], "caution": "Some of these results are doubtful; see the notes after them.", "values": {"host_band_gap_eV": 3.08, "stable_charges": null, "transition_levels": [{"charges": "+2/0", "above_valence_band_eV": null, "below_conduction_band_eV": null}, {"charges": "0/-2", "above_valence_band_eV": 1.44, "below_conduction_band_eV": 1.64}]}, "structure": {"cell": {"a": 8.297, "b": 7.103, "c": 11.597, "beta": 122.32}, "sites": [["Sr", "4e", 0.1523, 0.1236, 0.3752], ["Hg", "4e", 0.233, 0.5629, 0.6051], ["Hg", "4e", 0.397, 0.6696, 0.3658], ["O", "4e", 0.1522, 0.6827, 0.7288], ["O", "4e", 0.3266, 0.0767, 0.9972], ["Cl", "4e", 0.0924, 0.1777, 0.6273], ["Cl", "4e", 0.4572, 0.6024, 0.1137]], "relaxed_in": "r²SCAN", "starting_structure": "a calculated one from the Materials Project"}, "ground_state": {"method": "r²SCAN", "program": "our DFT code", "energy_above_hull_meV_per_atom": 0, "magnetic_order": "none"}, "notes_on_the_results": {"notes": ["VASP then ran HSE06 on five of the defect's structures and on the perfect cell, with the atoms held. Those are the states that were stable in r²SCAN or might become so, and the hybrid hasn't tested any other charge. The valence-band top is the perfect cell's highest level, moved by r²SCAN's step from its k-point to the true top, and the gap of 3.1 eV is HSE06's by our DFT code. These values leave out spin–orbit coupling, which narrows the ground state's gap by 0.03 eV.", "As the Fermi level rises through the gap, the defect's charge seems to go from +2 to 0, then −2. (+2/0) isn't settled: at a charge of +1, its electron might trap itself in so polar a crystal, and no distortion that would trap it was calculated. Whatever that state's energy, the charges +2 and 0 cross 1.08 eV above the valence-band top and 2.00 eV below the conduction-band bottom. The charge of 0 may not be stable at all, since the state at a charge of +1 may lie lower. (0/−2) lies 1.44 eV above the valence-band top and 1.64 eV below the conduction-band bottom. It takes more than one electron at once (negative U), and there the charge −1 lies 0.44 eV higher.", "Counting from the valence-band top, the study from r²SCAN's energies, in the same gap, has (+2/0) unsettled at 0.93 eV; (0/−1) unsettled at 1.20 eV; (−1/−2) at 1.43 eV. That study's energy at a charge of −1 isn't plain r²SCAN's, whose self-interaction tends to spread a carrier. The trapped hole's energy is taken from its orbital, as calculated in the same structure without that carrier.", "At a charge of −2, its 3 nearest O (at first 2.54 to 2.76 Å away) move by 0.1 to 0.3 Å outwards, and its 3 nearest Cl (at first 2.94 to 3.02 Å away) move about 0.1 Å outwards. At a charge of 0, one Cl atom nearby moves 2.3 Å towards the site, and then has 1 O at 1.69 Å. At a charge of +2, one Cl atom nearby moves 3.5 Å, into the empty site, and then has 2 O at 1.59 to 1.63 Å.", "At a charge of +2, HSE06 leaves a force of 1.2 eV/Å, net of any in the perfect cell, on an atom, so that state might gain up to some tenths of an eV by relaxing. With self-interaction taken out, the study in r²SCAN traps a hole 1.43 eV from the valence-band top, at a charge of −1. Methods can differ by half an eV or more on such a carrier, even on one structure.", "The study in r²SCAN has these doubts, which the hybrid hasn't tested. With the Fermi level at the valence-band top, Hg on Sr's site and a distant vacancy of Hg together cost 0.6 eV less, so there this vacancy may turn into such a pair.", "HSE06 often makes so wide a gap too narrow, by a few tenths of an eV or, in the widest, by over 2 eV, so levels may lie further from one edge or both than is given, and one just inside the true gap may be missed."]}, "run_times": {"this_property": ["Our DFT code, r²SCAN single point (28 atoms, 18 k-points): 21 s on 4 vCPUs (Intel Xeon).", "Our DFT code, HSE06 single point with band energies (28 atoms, 18 k-points, bands at 1 k-point): 3.6 min on 32 vCPUs (Intel Xeon).", "Our DFT code, r²SCAN single point with band energies (28 atoms, 36 k-points, bands at 4 k-points): 13 s on 16 vCPUs (AMD EPYC).", "Our DFT code, r²SCAN DFPT Γ-point phonons, permittivity and Born charges with their ground state (28 atoms, 36 k-points, further k-points of its own for the field's response): 4.4 min on 16 vCPUs (Intel Xeon).", "pydefect, finite-size charge corrections, 65 runs: 2 to 4 s each on 4 vCPUs, summing to 2.4 min.", "Its runs, timed or not, include those on the perfect crystal, and the semilocal search for the defect's structures."]}}